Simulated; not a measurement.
{"formula": "IrPSe", "space_group": "Pca2_1", "property": "Mössbauer parameters", "of": {"nucleus": "193Ir"}, "method": {"name": "r²SCAN", "program": "dft", "known_error": "These runs use's own PAW data, which differ from the ground state's."}, "notes": ["Spin–orbit coupling is left out, which can move the gradients at and beside Ir. In our tests it moved some heavy elements' by next to nothing, and Bi's in Bi₂Se₃ by over half.", "The remaining notes are on the crystal's structure and ground state.", "The gap in r²SCAN is typically 20 to 30% too narrow, by our tests."], "values": {"sites": {"Ir": {"isomer_shift_mm_per_s": -0.04, "quadrupole_splitting_mm_per_s": -0.8, "Vzz_1e21_V_per_m2": -4.91, "asymmetry": 0.62, "Vzz_axis": "at 59° to its shortest bond (to P)"}}}, "structure": {"cell": {"a": 5.826, "b": 5.873, "c": 5.805}, "sites": [["Ir", "4a", 0.0155, 0.2309, 0], ["P", "4a", 0.1163, 0.1258, 0.3775], ["Se", "4a", 0.1135, 0.6405, 0.1059]], "relaxed_in": "r²SCAN", "starting_structure": "a calculated one from the Open Quantum Materials Database"}, "ground_state": {"method": "r²SCAN", "program": "dft", "energy_above_hull_meV_per_atom": 0, "magnetic_order": "none"}, "notes_on_the_results": {"notes": ["The parameters are for atoms at rest. Velocities are for the γ ray of 73 keV. The splitting has the sign of eQVzz, for the ground level's tabulated quadrupole moment Q of +751 mb (Stone, IAEA, INDC(NDS)-0833, 2021).", "By Löwdin's projections in the DFT code, Ir's d orbitals hold 7.99 electrons, and dxy + dx²−y² − (dxz + dyz)/2 − dz² is −0.13, with z along the axis of Vzz. These counts move charge from anions to cations, so they compare only between sites with like neighbours, and to about 0.03 electron. A positive imbalance makes Vzz more positive, but uneven p orbitals, which aren't counted, often outweigh it.", "The isomer shift is against Ir metal, from the density at the nucleus by a straight line that is fitted to the measured shifts of 7 sites. So few sites make the known error itself unsure, and five of them are complex ions, which we calculated in salts of our own choice."]}, "run_times": {"this_property": ["r²SCAN single point with electric field gradients (12 atoms, 200 k-points): 23 s on 4 vCPUs (Intel Xeon).", "r²SCAN single point (12 atoms, 200 k-points): 35 s on 4 vCPUs (AMD EPYC).", "Together these used 3.9 vCPU-minutes."]}}